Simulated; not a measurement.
{"formula": "Cu2GeTe3", "space_group": "Imm2", "property": "optical response and colour of a metal", "method": {"name": "r²SCAN+rVV10", "program": "dft", "known_error": "In our tests on 21 metals, its reflectance near 633 nm missed the measured one by 4 percentage points in the median, but by 19 to 28 in copper, TiN and AuAl₂, and in an earlier test by 38 in VN."}, "notes": ["The spectrum is that of independent particles, without local fields or spin–orbit coupling. The free electrons' damping isn't calculated, but taken as 0.1 eV. The transitions between bands are smeared by 0.1 eV, and their lifetimes, which would smooth peaks and dips, are left out.", "A reflectance is a flat surface's at normal incidence, and the colour is that of its mirror reflection in daylight. They and ε are means over polarisations. The film is free-standing and has that mean ε, and the sunlight is AM1.5G. The sphere is far smaller than the wavelength, and a value for a range is a mean over photon energy. The dip is the lowest clear local minimum from 390 to 750 nm, and its place is only rough.", "r²SCAN+rVV10 puts the filled d bands of Cu too high, so any transitions from them begin too low, in a true metal by some tenths of an eV.", "The remaining notes are on the crystal's structure and ground state.", "r²SCAN+rVV10 puts Cu's and Ag's filled d levels too high, so such a compound's gap is typically 0.6 to 1.1 eV too narrow, and can close."], "caution": "Some of these results are doubtful; see the notes after them.", "values": {"unscreened_plasma_energy_of_free_electrons_eV": null, "polarisation_of_plasmon_and_onset": "none, as they are those of the mean ε", "lowest_plasmon_eV": null, "interband_onset_eV": null, "reflectance_percent": {"450 nm": 37, "550 nm": 34, "633 nm": 30, "650 nm": 30}, "permittivity_at_633_nm": {"ε1": 8.6, "ε2": 6.3}, "dip_in_reflectance": {"wavelength_nm": 650, "reflectance_percent": 30}, "interband_ε2": {"0.5 eV": 12, "0.75 eV": 11, "1 eV": 11, "1.25 eV": 13, "1.5 eV": 9.5, "2 eV": 6.4, "3 eV": 9.8, "5 eV": 8.3}, "colour_CIELAB": {"L*": 65, "a*": -3, "b*": -4, "C*": 5}, "sunlight_absorbed_by_an_opaque_piece_percent": 64, "daylight_through_a_10_nm_film_percent": 44, "width_of_hyperbolic_range_eV": 0.0, "absorption_of_a_small_sphere_in_water_um2_per_um3": {"400 to 700 nm": 10, "700 to 1350 nm": 6.6}, "mean_interband_ε2_from_800_to_2500_nm": 12}, "structure": {"cell": {"a": 4.27, "b": 12.586, "c": 5.89}, "sites": [["Cu", "4d", 0, 0.3325, 0], ["Ge", "2a", 0, 0, 0.0246], ["Te", "2b", 0, 0.5, 0.2435], ["Te", "4d", 0, 0.173, 0.2672]], "relaxed_in": "r²SCAN+rVV10", "starting_structure": "a calculated one from the Materials Project"}, "ground_state": {"method": "r²SCAN+rVV10", "program": "dft", "energy_above_hull_meV_per_atom": 15, "magnetic_order": "none"}, "notes_on_the_results": {"notes": ["In this method it is a semimetal, whose few free carriers depend on how the Fermi level is smeared. Their plasma energy comes out about 1.5 eV (1.8 along a, 1.2 along b and 1.4 along c), which is too rough to count as a value, and the plasmon gets none either.", "Up to 8 eV, the mean ε₂ of the transitions between bands has local peaks of 14 at 1.2 eV and 11 at 3.9 eV. It is already over 1 at 0.3 eV, the lowest energy that is looked at, so no onset is given.", "At 633 nm, by axis, ε is 4.9 + 5.5i along a, 12 + 8.2i along b and 9.1 + 5.2i along c. Depending on the polarisation, it reflects 26% along a, 36% along b and 29% along c, a contrast of 10 points.", "Between 0.5 and 5 eV, a small sphere of it in water absorbs with its most prominent peak at 1.64 eV, where its cross-section for each volume is 8.9 μm² per μm³ and ε is 4.1 + 9.2i for the polarisation that absorbs most. By 5 eV that cross-section has risen further, to 52. The sphere's plasmon needs ε₁ near −3.5 and a small ε₂.", "From 4.74 eV to 5.36 eV, ε₁ is negative for one polarisation and positive for another, and that is the widest of several such stretches. But to count as hyperbolic it has to be larger in size than ε₂ in both, and no such range is 0.05 eV wide. Within that stretch it comes nearest at 5.08 eV, where ε is −1.8 + 7.8i along a, 1.7 + 8.0i along b and 0.76 + 8.2i along c."]}, "run_times": {"this_property": ["r²SCAN+rVV10 single point with independent-particle optics (6 atoms, 432 k-points, 44 empty bands): 23 min on 4 vCPUs (AMD EPYC)."]}}